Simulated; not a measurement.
{"formula": "Sr2SnS4", "space_group": "Ama2", "property": "point defect", "of": {"defect": "Li on Sr's site", "site": ["Sr", "4b", 0.25, 0.1912, 0.4607]}, "method": {"name": "DD-RSH-CAM supercell at one k-point, with the atoms held where r²SCAN+rVV10 left them after a search in PBEsol, and corrected for its size", "program": "VASP 6.6.1, with our DFT code for the band gap and the permittivities, and pydefect 0.10.1 for the correction", "known_error": "Four deep acceptors' levels were 0.4 to 1.2 eV deeper than measured."}, "notes": ["Charges from +1 to −1 were calculated, in a supercell of 56 atoms whose images lie 12.3 Å apart. There, at one mean-value k-point, away from Γ, VASP relaxed twelve defect structures with PBEsol, and then, with r²SCAN+rVV10, the best at each charge that the defect held. A relaxation stops, often at its first step in the second functional, once it is predicted to gain under 4 meV more in the first or 8 meV in the second, and that gain is counted. One that runs out of steps may have up to 50 meV left. The size correction (after Kumagai and Oba) uses a static permittivity of 10.5 to 11.2 by axis. Of two sites it is on the one that is lowest at a charge of −1, by 0.27 eV in PBEsol. Its other charges were started only there, and on another site its levels may differ.", "VASP then ran DD-RSH-CAM on four of the defect's structures and on the perfect cell, with the atoms held. Those are the states that were stable in r²SCAN or might become so, and the hybrid hasn't tested any other charge. The valence-band top is the perfect cell's highest level, moved by r²SCAN's step from its k-point to the true top, and the gap of 4.3 eV is DD-RSH-CAM's by our DFT code. These values leave out spin–orbit coupling, which narrows the ground state's gap by 0.02 eV. DD-RSH-CAM's share of exact exchange falls from 100% at short range to 21% at long range, which is the inverse of the crystal's electronic permittivity, and is half way between at 0.4 Å.", "This Li has no valence electron left to give once the defect's charge is −1, so at +1 the further holes are on the host's atoms. Only the nearest neighbours are listed, so longer bonds may be left out.", "The remaining notes are on the crystal's structure and ground state.", "The gap in r²SCAN+rVV10 is typically 20 to 30% too narrow, by our tests."], "structure": {"cell": {"a": 9.981, "b": 10.312, "c": 7.269}, "sites": [["Sr", "4a", 0, 0, 0], ["Sr", "4b", 0.25, 0.1912, 0.4607], ["Sn", "4b", 0.25, 0.2773, 0.9725], ["S", "4b", 0.25, 0.0701, 0.8145], ["S", "4b", 0.25, 0.4396, 0.7378], ["S", "8c", 0.0546, 0.2742, 0.1646]], "relaxed_in": "r²SCAN+rVV10", "starting_structure": "a measured one from the Crystallography Open Database"}, "values": {"host_band_gap_eV": 4.31, "stable_charges": [1, -1], "transition_levels": [{"charges": "+1/-1", "above_valence_band_eV": 1.32, "below_conduction_band_eV": 2.99}]}, "ground_state": {"method": "r²SCAN+rVV10", "program": "our DFT code", "energy_above_hull_meV_per_atom": 20, "magnetic_order": "none"}, "notes_on_the_results": {"notes": ["As the Fermi level rises through the gap, the defect's charge goes from +1 to −1. (+1/−1) lies 1.32 eV above the valence-band top and 2.99 eV below the conduction-band bottom. It takes more than one electron at once (negative U), and there the charge 0 lies 0.44 eV higher.", "Counting from the valence-band top, the study from r²SCAN+rVV10's energies, in HSE06's gap of 3.6 eV, has (+1/−1) at 0.81 eV. That puts (+1/−1) 2.80 eV below HSE06's conduction-band bottom.", "At a charge of −1, it has 4 S at 2.56 to 2.69 Å, where Sr had 7 S at 2.86 to 3.40 Å (of which 3 S are now 4.16 to 4.66 Å away), and lies 1.2 Å off the site. At a charge of +1, it has 4 S at 2.47 to 2.70 Å, where Sr had 7 S at 2.86 to 3.40 Å (of which 3 S are now 3.82 to 4.22 Å away), and lies 0.7 Å off the site, and one S atom has moved 1.7 Å off its site, and two S have formed a bond of 2.09 Å."]}, "run_times": {"this_property": ["Our DFT code, r²SCAN DFPT permittivity and Born charges with their ground state (14 atoms, 32 k-points, further k-points of its own for the field's response): 15 s on 16 vCPUs (AMD EPYC).", "Our DFT code, RPA@r²SCAN dielectric matrix at one q-point with its ground state (14 atoms, 3 k-points, 1,560 empty bands, 150 eV screening cutoff): 67 s on 16 vCPUs (AMD EPYC).", "Our DFT code, DD-RSH-CAM single point (14 atoms, 18 k-points): 62 s on 16 vCPUs (AMD EPYC).", "Our DFT code, DD-RSH-CAM's screened stand-in single point with band energies (14 atoms, 18 k-points, bands at 2 k-points): 53 s on 16 vCPUs (AMD EPYC).", "Our DFT code, r²SCAN single point, 2 runs (14 atoms): 14 s (32 k-points) and 26 s (108 k-points) on 4 vCPUs (AMD EPYC).", "Our DFT code, r²SCAN single point with band energies (14 atoms, 32 k-points, bands at 55 k-points): 16 s on 16 vCPUs (AMD EPYC).", "Our DFT code, r²SCAN single point with band energies (14 atoms, 32 k-points, bands at 15 k-points): 21 s on 4 vCPUs (AMD EPYC).", "Our DFT code, HSE06 single point with band energies (14 atoms, 18 k-points, bands at 2 k-points): 54 s on 16 vCPUs (AMD EPYC).", "Our DFT code, r²SCAN single point with band energies (14 atoms, 63 k-points, bands at 4 k-points): 15 s on 4 vCPUs (AMD EPYC).", "Our DFT code, r²SCAN DFPT Γ-point phonons, permittivity and Born charges with their ground state (14 atoms, 32 k-points, further k-points of its own for the field's response): 35 s on 16 vCPUs (AMD EPYC).", "pydefect, finite-size charge corrections, 29 runs: 2 to 3 s each on 4 vCPUs, summing to 66 s.", "Its runs, timed or not, include those on the perfect crystal, and the semilocal search for the defect's structures."]}}